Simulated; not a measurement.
{"material": "I-42d SiO₂(100) on Fm-3m Au(110)", "what": "A dielectric film's permittivity, and the inverse capacitance of its ideal interface, calculated in r²SCAN+rVV10", "check_against_measurements": "The interface capacitance from this method failed its check against measurements, so it is only an ideal, abrupt interface's and shouldn't be taken for a real device's. On six measured capacitors it did worse than guessing, being about 60 m²/F too low for two of amorphous Al₂O₃, for which sapphire stood in, and from 7 too low to 9 too high for the others. The permittivities were far better than guessing, but also missed the bars that were set beforehand: the static one through a few crystals with soft modes, and the electronic one narrowly.", "cell": {"method": "Both lattices are from r²SCAN+rVV10 in VASP, and the electrode is strained to fit the film. This is the pair's smallest fit, whose faces needn't be those that would grow. The learned potential PET-MAD, with D3's dispersion, relaxed 32 placings and chose the endings and how the two lie. r²SCAN+rVV10 in our DFT code then relaxed the stack to 0.01 eV/Å, within any symmetry that it nearly had, and with the electrode's last 3 Å held where that potential left it. The DFT runs have no spin. It wasn't searched for unstable modes, and nothing tests whether the two would react.", "film": {"bulk_lattice_lengths_A": [4.886, 4.886, 7.298], "atoms": 54, "thickness_between_outer_atoms_A": 21.7, "plane_at_the_interface_before_relaxing": "1 O"}, "electrode": {"bulk_lattice_lengths_A": [4.112, 4.112, 4.112], "atoms": 21, "thickness_between_outer_atoms_A": 8.8, "plane_at_the_interface_before_relaxing": "3 Au", "strain_in_the_plane": "+2.5% and −3.0%"}, "shortest_distance_across": "2.24 Å, from the electrode's Au to the film's O"}, "with_frozen_ions": {"method": "r²SCAN+rVV10, with electrons and then holes drawn in by a charged sheet over the film. The ions are frozen.", "program": "our DFT code", "no_value": "The gate changed the filling of the film's own levels by more than our limit, which is 2% of the added carriers, with both electrons and holes. That says nothing of a real stack's leakage, since this functional's gaps are too narrow and the levels may belong to the film's cut faces."}, "bulk_crystal": {"method": "The dielectric response of the film's bulk crystal in r²SCAN+rVV10, along the film's normal, at 0 K and in a fixed cell", "program": "our DFT code", "known_error": "Against measurements, the electronic value was 5% too high on average (41 crystals). The static one was a median of 5% off (43), but up to 60% too high where a mode is soft, and over three times too high in rutile.", "pressure_at_this_lattice_GPa": -0.3, "static_permittivity": 3.75, "electronic_permittivity": 2.2}, "structure": {"about": "As relaxed above. The first 54 atoms are the film's.", "cell_in_the_plane_A": [[4.886, 0.0], [0.0, 7.298]], "symbols": "O O Si Si O O O O Si Si O O O O Si Si O O O O Si Si O O O O Si Si O O O O Si Si O O O O Si Si O O O O Si Si O O O O Si Si O O Au Au Au Au Au Au Au Au Au Au Au Au Au Au Au Au Au Au Au Au Au", "positions_A": "1.61 4.52 37.84; 3.62 6.41 37.20; 2.31 5.40 36.82; 4.70 7.05 36.29; 1.30 6.61 36.13; 4.29 0.99 35.40; 2.94 4.74 35.42; 1.20 2.81 34.75; -0.03 1.96 34.19; 2.41 3.78 34.26; 3.63 2.87 33.71; 1.84 4.67 33.03; 0.46 1.03 32.97; 3.62 6.48 32.32; 2.39 5.56 31.81; 4.83 7.39 31.75; 1.18 6.48 31.25; 4.30 0.96 30.50; 2.93 4.61 30.63; 1.16 2.81 29.87; 4.82 1.92 29.30; 2.38 3.74 29.38; 3.59 2.84 28.81; 1.84 4.73 28.23; 0.46 1.06 28.04; 3.61 6.51 27.43; 2.38 5.57 26.96; -0.06 0.09 26.85; 1.17 6.45 26.38; 4.31 0.93 25.57; 2.92 4.55 25.83; 1.16 2.78 24.98; 4.82 1.91 24.39; 2.38 3.74 24.54; 3.60 2.87 23.94; 1.85 4.80 23.44; 0.44 1.09 23.10; 3.56 6.57 22.49; 2.35 5.56 22.12; -0.07 0.10 21.92; 1.12 6.40 21.50; 4.37 0.93 20.60; 2.88 4.46 21.07; 1.41 2.57 19.95; 4.92 1.90 19.43; 2.51 3.72 19.69; 3.84 3.04 19.10; 1.95 4.81 18.66; 0.30 1.08 18.06; 3.12 6.86 17.44; 2.15 5.56 17.25; 4.58 0.07 16.94; 0.67 6.09 16.84; 2.72 4.56 16.12; 4.88 0.99 6.00; 2.44 0.99 7.29; 4.88 1.00 8.86; 2.42 1.01 10.28; 4.84 1.00 11.78; 2.33 1.00 13.29; 4.72 1.04 14.78; 1.62 3.42 6.00; 4.07 3.42 7.29; 1.62 3.43 8.86; 4.07 3.42 10.27; 1.65 3.40 11.78; 4.08 3.37 13.22; 1.52 3.31 14.70; 3.25 5.85 6.00; 0.81 5.86 7.29; 3.25 5.86 8.86; 0.82 5.86 10.24; 3.27 5.88 11.68; 0.86 5.83 13.14; 3.34 5.88 14.42"}, "run_times": ["structure search with the learned potential PET-MAD and D3 (75 atoms): 194 s on 16 vCPUs (Intel Xeon).", "r²SCAN+rVV10 relaxation of the stack in our DFT code (75 atoms): 561 s on 16 vCPUs (AMD EPYC).", "r²SCAN+rVV10 gating of the stack with frozen ions in our DFT code, 2 runs (75 atoms): 316 to 326 s each on 16 vCPUs (AMD EPYC).", "r²SCAN+rVV10 dielectric response of the bulk crystal in our DFT code (6 atoms): 30 s on 16 vCPUs (AMD EPYC)."]}